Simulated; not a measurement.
{"formula": "BaAlSi", "space_group": "P-6m2", "property": "relaxed structure and formation energy", "method": {"name": "r²SCAN", "program": "dft", "known_error": "On alloys and other crystals with few anions or none in our tests, it missed measured formation enthalpies by 0.05 eV per atom and volumes by 1.5% on average. Its competing phases and elements may have used any of our builds. Put on one zero, their energies agreed within 0.13 meV per atom in nine of ten, but about one magnetic run in fifty ended in another state."}, "notes": ["A learned potential took the relaxation's first steps, and DFT finished it. No distortion of lower symmetry was looked for, except any that an order of spins or orbitals brings, so the crystal may be unstable against one.", "The hull is built from a list of measured and predicted phases of these elements, in the same method. Most of those were relaxed by a learned potential and then loosely by DFT, which in a few left the potential's cell as it was.", "The states at the Fermi level are averaged over about 0.1 eV.", "A label such as Ba1 counts that element's sites, in the structure's order.", "The formation energy is relative to bcc Ba, fcc Al and diamond Si."], "caution": "Some of these results are doubtful; see the notes after them.", "structure": {"cell": {"a": 4.304, "c": 26.047}, "sites": [["Ba", "1a", 0, 0, 0], ["Ba", "2g", 0, 0, 0.2], ["Ba", "2g", 0, 0, 0.4], ["Al", "1d", "1/3", "2/3", 0.5], ["Al", "2h", "1/3", "2/3", 0.3003], ["Al", "2i", "2/3", "1/3", 0.0997], ["Si", "1f", "2/3", "1/3", 0.5], ["Si", "2h", "1/3", "2/3", 0.1004], ["Si", "2i", "2/3", "1/3", 0.2996]], "relaxed_in": "r²SCAN", "before_relaxation": {"source": "a guess, made by putting other elements into another crystal's structure, and relaxing or resizing it with learned potentials", "space_group": "P-6m2", "cell": {"a": 4.303, "c": 25.899}, "sites": [["Ba", "1a", 0, 0, 0], ["Ba", "2g", 0, 0, 0.2002], ["Ba", "2g", 0, 0, 0.4001], ["Al", "1d", "1/3", "2/3", 0.5], ["Al", "2h", "1/3", "2/3", 0.3005], ["Al", "2i", "2/3", "1/3", 0.1001], ["Si", "1f", "2/3", "1/3", 0.5], ["Si", "2h", "1/3", "2/3", 0.0999], ["Si", "2i", "2/3", "1/3", 0.3003]]}}, "values": {"formation_energy_eV_per_atom": -0.471, "energy_above_hull_meV_per_atom": 0, "cohesive_energy_eV_per_atom": 3.9, "band_gap_eV": 0.0, "states_at_fermi_level_per_eV_per_atom": 0.46, "unenhanced_sommerfeld_coefficient_mJ_per_K2_per_mol_of_atoms": 1.09, "density_g_per_cm3": 3.82, "volume_Å3_per_atom": 27.86, "magnetic_order": "none", "dimensions_of_bonding": 3, "is_polar": false, "nearest_neighbours_Å": {"Al–Si": 2.49, "Ba–Al": 3.59}, "neighbours": {"Ba1, Ba2 and Ba3": "6 Al at 3.59 to 3.61 Å, 6 Si at 3.59 to 3.61 Å and 6 Ba at 4.30 Å", "Al1, Al2 and Al3": "3 Si at 2.49 Å and 6 Ba at 3.59 to 3.61 Å", "Si1, Si2 and Si3": "3 Al at 2.49 Å and 6 Ba at 3.59 to 3.61 Å"}, "lowest_mixture_of_other_formulas": [{"formula": "Ba3Al4Si2", "space_group": "Cmcm", "share_of_atoms": 0.5, "formation_energy_eV_per_atom": -0.414, "structure_is_from": "our own calculations"}, {"formula": "Ba7Al4Si9", "space_group": "Fmm2", "share_of_atoms": 0.444, "formation_energy_eV_per_atom": -0.474, "structure_is_by_analogy": true}, {"formula": "BaAl2Si2", "space_group": "Pnma", "share_of_atoms": 0.056, "formation_energy_eV_per_atom": -0.369, "structure_is_from": "the Materials Project"}], "energy_above_that_mixture_meV_per_atom": -32}, "notes_on_the_results": {"notes": ["Another structure of this formula, one built by analogy with a form of CaAlSi, in space group P6_3/mmc, lies 1 meV per atom above the crystal, which counts as a tie, and has nearly the same volume.", "The relaxed crystal is itself among the listed phases, one built by analogy with a form of CaAlSi.", "No lower state came from starting with parallel or opposed spins. The first, coarse run had moments, which died in the relaxation."]}, "run_times": {"relaxation_and_ground_state": ["The learned potential PET-MAD, first guess at the structure, which DFT may not use (15 atoms): 13 s on 4 vCPUs (Intel Xeon).", "r²SCAN single point, 6 runs (15 atoms): from 17 s (128 k-points, light settings) to 52 s (128 k-points, spin-polarised, light settings) on 4 vCPUs (Intel Xeon), summing to 3.8 min.", "r²SCAN single point, 4 runs (spin-polarised, light settings): from 15 s (15 atoms, 128 k-points) to 68 s (30 atoms, 64 k-points) on 16 vCPUs (Intel Xeon), summing to 2.7 min.", "r²SCAN relaxation, 2 runs (15 atoms, 162 k-points, spin-polarised, 5 steps): 25 to 35 s each on 16 vCPUs (Intel Xeon).", "r²SCAN single point with band energies (15 atoms, 162 k-points, bands at 74 k-points): 24 s on 16 vCPUs (Intel Xeon).", "Together these used 82 vCPU-minutes."]}}